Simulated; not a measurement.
{"formula": "Sr3YCoO6", "space_group": "R-3c", "property": "surface energy and band edges", "of": {"face": "(1 0 -1 1)", "terminations": ["O, with SrY at 0.21 Å beneath it as cut", "Sr, with O at 0.22 Å beneath it as cut"]}, "method": {"name": "r²SCAN+U (U = 2.3 eV on Co) on a slab", "program": "dft"}, "notes": ["The cut breaks 22.2 Sr–O (2.56 to 2.70 Å), 4.4 Y–O (2.25 Å) and 2.2 Co–O (1.99 Å) bonds per nm², for the two new faces together.", "The slab's two sides differ, so its energy and stress are their means, and any pair of numbers is in the order of the terminations.", "With a U, the d or f electrons at a face may have several states, and no other was sought.", "The slab is bare and stoichiometric. A learned potential (PET-OMat) chose its cut.", "The remaining notes are on the crystal's structure and ground state.", "In a compound of low-spin Fe, Co or Ni without moments, the gap in r²SCAN+U can be too wide as well as too narrow."], "caution": "Some of these results are doubtful; see the notes after them.", "values": {"mean_surface_energy_J_per_m2": null, "ionisation_energy_eV": null, "electron_affinity_eV": null}, "structure": {"cell": {"a": 9.689, "c": 11.137}, "sites": [["Sr", "18e", 0.3689, 0, 0.25], ["Y", "6a", 0, 0, 0.25], ["Co", "6b", 0, 0, 0], ["O", "36f", 0.0214, 0.1736, 0.393]], "relaxed_in": "r²SCAN+U (U = 2.3 eV on Co)", "starting_structure": "a guess, made by putting other elements into another crystal's structure, and relaxing or resizing it with learned potentials", "slab": {"atoms": 66, "thickness_A": 20.1, "surface_cell": {"a": 6.71, "b": 6.71, "gamma": 92.4}}}, "ground_state": {"method": "r²SCAN+U", "program": "dft", "energy_above_hull_meV_per_atom": 0, "magnetic_order": "none"}, "notes_on_the_results": {"notes": ["As cut, the slab has an electric field inside, from a polar cut or from charge that passes between its sides, and it wasn't relaxed. Another termination of this face needn't have one. Such a field tilts a slab's levels, and makes its energy depend on its thickness. So its figures are unreliable, and none is given as a value."], "on_the_method": {"known_error": "None applies, since it gives no value."}}, "run_times": {"this_property": ["The learned potential PET-OMat, first guess at the structure, which DFT may not use (22 atoms): 7 s on 4 vCPUs (AMD EPYC).", "The learned potential PET-OMat, screening and relaxations of candidate slabs, 5 runs: from 50 s (at most 128 atoms, 1 face) to 5.1 min (at most 128 atoms, 12 faces) on 16 vCPUs (AMD EPYC), summing to 12 min.", "r²SCAN+U relaxation in a fixed cell, 7 runs (cell with vacuum): from 24 s (66 atoms, 6 k-points, 4 steps) to 14 min (132 atoms, 18 k-points, 6 steps) on 16 vCPUs, summing to 28 min.", "r²SCAN+U single point, 28 runs: from 11 s (66 atoms, 4 k-points, cell with vacuum) to 31 min (132 atoms, 45 k-points, cell with vacuum) on 16 vCPUs, summing to 2.5 h.", "r²SCAN+U single point, 4 runs (22 atoms): from 25 s (54 k-points) to 47 s (63 k-points) on 4 vCPUs (Intel Xeon), summing to 2.2 min.", "r²SCAN+U single point with band energies, 3 runs (cell with vacuum): from 1.7 min (110 atoms, 9 k-points, bands at 17 k-points) to 45 min (132 atoms, 45 k-points, bands at 17 k-points) on 16 vCPUs (Intel Xeon), summing to 50 min.", "r²SCAN+U single point with band energies, 2 runs (22 atoms, bands at 1 k-point): 12 s (3×3×3 k-mesh) and 13 s (32 k-points) on 4 vCPUs (Intel Xeon).", "HSE06 single point with band energies (22 atoms, 32 k-points, bands at 1 k-point): 18 s on 16 vCPUs (AMD EPYC).", "HSE06 single point, 3 runs (cell with vacuum): from 53 s (66 atoms, 4 k-points) to 17 min (88 atoms, 6 k-points) on 16 vCPUs, summing to 19 min.", "Together these used 69 vCPU-hours.", "These runs were for 9 cuts of its faces together."]}}